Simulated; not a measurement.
{"formula": "PbS", "space_group": "Fm-3m", "property": "the optical frequencies, with the atoms that move in each", "method": {"name": "lattice dynamics at Γ, starting from the crystal as relaxed in optB86b-vdW", "program": "VASP 6.6.1", "run_in": "optB86b-vdW", "as_run": ["VASP calculated the vibrations at Γ from displacements in optB86b-vdW, for the relaxed crystal."], "in_general": "The harmonic frequencies at the zone centre of the primitive cell are calculated in the ground state's own method and magnetic order, for a metal or an insulator. They leave out the longitudinal shift, anharmonicity and the rest of the zone, so they can't show that a crystal is stable. Against 15 or more crystals' measurements, r²SCAN's and HSE06's highest frequency was typically 2 or 3% off, more if soft. Our DFT code gives the force constants, or VASP the forces on displaced atoms, from which our own scripts take them. The scripts impose the crystal's symmetry and the acoustic sum rule, and find the modes."}, "notes": ["VASP calculated the vibrations at Γ from displacements in optB86b-vdW, for the relaxed crystal."], "structure": {"cell": {"a": 5.955}, "sites": [["Pb", "4a", 0, 0, 0], ["S", "4b", 0.5, 0.5, 0.5]], "relaxed_in": "optB86b-vdW", "starting_structure": "a measured one from the Crystallography Open Database"}, "values": {"lowest_optical_vibration_at_Γ_in_cm⁻¹": 70, "highest_vibration_at_Γ_without_the_longitudinal_shift_in_cm⁻¹": 70}, "notes_on_the_results": {"notes": ["Optical vibrations at Γ in cm⁻¹: 70 (×3). Its kinetic energy is 87% S and 13% Pb. In a polar crystal these are the transverse frequencies.", "Each element's frequency in cm⁻¹, if one of its atoms moved in every primitive cell, all in step, with the other atoms held, as a root mean square over sites and directions: Pb 26 and S 65. The root mean square of all the frequencies at Γ, with the three acoustic ones as zero, is 49 cm⁻¹."]}, "run_times": {"this_calculation": ["VASP, optB86b-vdW forces in one displaced cell for Γ phonons, 2 runs (2 atoms, 9×9×9 k-mesh): 36 to 38 s each on 16 vCPUs (Intel Xeon)."]}}